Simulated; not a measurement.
{"formula": "BaCd11", "space_group": "I4_1/amd", "property": "electric field gradients and quadrupole couplings", "method": {"name": "r²SCAN", "program": "dft", "known_error": "In our tests on 74 crystals, 83 quadrupole couplings of various elements lay typically 10% from the measured ones, and within 25% four times in five, though small ones can be far off."}, "notes": ["The gradients are for atoms at rest. Vzz is the tensor's principal value of largest size. A coupling is the size of eQVzz/h, for the isotope's tabulated quadrupole moment Q (Stone, IAEA, INDC(NDS)-0833, 2021). A site's number counts its element's sites in the structure's order."], "caution": "The crystal's structure or ground state is in some doubt; see the notes after the results.", "values": {"sites": {"Ba": {"Vzz_1e21_V_per_m2": -0.61, "asymmetry": 0.0, "Vzz_axis": "along c (towards a neighbouring Cd)", "isotope": "137Ba", "quadrupole_coupling_size_MHz": 3.5, "highest_NQR_line_MHz": 1.75}, "Cd1": {"Vzz_1e21_V_per_m2": null}, "Cd2": {"Vzz_1e21_V_per_m2": 5.92, "asymmetry": 0.57}, "Cd3": {"Vzz_1e21_V_per_m2": -3.45, "asymmetry": 0.55}}}, "structure": {"origin_choice": 2, "cell": {"a": 12.045, "c": 7.777}, "sites": [["Ba", "4a", 0, 0.75, 0.125], ["Cd", "4b", 0, 0.25, 0.375], ["Cd", "8d", 0, 0, 0.5], ["Cd", "32i", 0.1213, 0.0447, 0.1767]], "relaxed_in": "r²SCAN", "starting_structure": "a calculated one from the Materials Project"}, "ground_state": {"method": "r²SCAN", "program": "dft", "energy_above_hull_meV_per_atom": 0, "magnetic_order": "none"}, "notes_on_the_results": {"notes": ["In 10²¹ V/m², Vzz comes out as +0.17 (asymmetry 0.00) at Cd1. That isn't given as a value, since it changes much with the k-points.", "At Cd2 and Cd3, a coarser mesh of k-points may change the gradient by up to a quarter, or by 0.04 × 10²¹ V/m² where it is small.", "The remaining notes are on the crystal's structure and ground state.", "Learned potentials relaxed some other structures of this formula and put them higher, and DFT didn't calculate them, so one may still be lower."]}, "run_times": {"this_property": ["r²SCAN single point with electric field gradients, 2 runs (24 atoms): 19 s (160 k-points) and 37 s (360 k-points) on 16 vCPUs (AMD EPYC)."]}}